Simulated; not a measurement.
{"formula": "YPd8Ag2", "space_group": "C2/m", "property": "relaxed structure and formation energy", "method": {"name": "r²SCAN", "program": "dft", "known_error": "On alloys and other crystals with few anions or none in our tests, it missed measured formation enthalpies by 0.05 eV per atom and volumes by 1.5% on average. Its competing phases and elements may have used any of our builds. Put on one zero, their energies agreed within 0.13 meV per atom in nine of ten, but about one magnetic run in fifty ended in another state."}, "notes": ["A learned potential took the relaxation's first steps, and DFT finished it. No distortion of lower symmetry was looked for, except any that an order of spins or orbitals brings, so the crystal may be unstable against one.", "The hull is built from a list of measured and predicted phases of these elements, in the same method. Most of those were relaxed by a learned potential and then loosely by DFT, which in a few left the potential's cell as it was.", "In our tests the cohesive energies of 22 transition metals missed by 0.4 eV per atom on average, and a compound carries its elements' errors in proportion.", "The states at the Fermi level are averaged over about 0.1 eV.", "A label such as Pd1 counts that element's sites, in the structure's order.", "The formation energy is relative to hcp Y (ferromagnetic in r²SCAN, unlike the real metal; the moments lower that metal by about 40 meV per Y atom), fcc Pd (ferromagnetic in r²SCAN, unlike the real metal; the moments lower that metal by about 10 meV per Pd atom) and fcc Ag.", "Our list of phases has no other structure of this formula, so none was compared."], "values": {"formation_energy_eV_per_atom": -0.342, "energy_above_hull_meV_per_atom": 11, "cohesive_energy_eV_per_atom": 4.22, "band_gap_eV": 0.0, "states_at_fermi_level_per_eV_per_atom": 0.61, "unenhanced_sommerfeld_coefficient_mJ_per_K2_per_mol_of_atoms": 1.43, "density_g_per_cm3": 10.8, "volume_Å3_per_atom": 16.16, "magnetic_order": "none", "dimensions_of_bonding": 3, "is_polar": false, "nearest_neighbours_Å": {"Pd–Pd": 2.78, "Pd–Ag": 2.8, "Y–Pd": 2.85}, "neighbours": {"Y": "12 Pd (6 at 2.85, 2 at 2.86 and 4 at 2.88 Å) [cuboctahedron]", "Pd1": "8 Pd at 2.78 to 2.87 Å, 3 Ag (2 at 2.84 and 1 at 2.85 Å) and 1 Y at 2.86 Å [cuboctahedron]", "Pd2": "8 Pd at 2.80 to 2.86 Å, 3 Ag (1 at 2.81 and 2 at 2.83 Å) and 1 Y at 2.85 Å [cuboctahedron]", "Pd3": "7 Pd at 2.80 to 2.88 Å, 3 Ag at 2.82 Å and 2 Y at 2.85 Å [cuboctahedron]", "Pd4": "9 Pd at 2.78 to 2.88 Å, 1 Ag at 2.80 Å and 2 Y at 2.88 Å [cuboctahedron]", "Ag": "10 Pd at 2.80 to 2.85 Å and 2 Ag at 2.86 Å [cuboctahedron]"}, "shortest_distances_of_other_pairs_Å": {"Y–Ag": 3.98}, "lowest_mixture_of_other_formulas": [{"formula": "YPd7", "space_group": "Fm-3m", "share_of_atoms": 0.545, "formation_energy_eV_per_atom": -0.448, "structure_is_by_analogy": true}, {"formula": "PdAg", "space_group": "R-3m", "share_of_atoms": 0.364, "formation_energy_eV_per_atom": -0.076, "structure_is_from": "the Materials Project"}, {"formula": "YPd3", "space_group": "Pm-3m", "share_of_atoms": 0.091, "formation_energy_eV_per_atom": -0.883, "structure_is_from": "the Materials Project"}], "energy_above_that_mixture_meV_per_atom": 11}, "structure": {"cell": {"a": 14.397, "b": 4.041, "c": 6.344, "beta": 105.54}, "sites": [["Y", "2a", 0, 0, 0], ["Pd", "4i", 0.0904, 0, 0.4608], ["Pd", "4i", 0.1835, 0, 0.9093], ["Pd", "4i", 0.3623, 0, 0.8149], ["Pd", "4i", 0.4536, 0, 0.2778], ["Ag", "4i", 0.2723, 0, 0.3614]], "relaxed_in": "r²SCAN", "before_relaxation": {"source": "a calculated one from the Alexandria database", "space_group": "C2/m", "cell": {"a": 14.562, "b": 4.077, "c": 6.407, "beta": 105.37}, "sites": [["Y", "2a", 0, 0, 0], ["Pd", "4i", 0.0901, 0, 0.4607], ["Pd", "4i", 0.1834, 0, 0.9093], ["Pd", "4i", 0.3627, 0, 0.8155], ["Pd", "4i", 0.4534, 0, 0.2782], ["Ag", "4i", 0.2722, 0, 0.3614]]}}, "notes_on_the_results": {"notes": ["No lower state came from starting with parallel or opposed spins."]}, "run_times": {"relaxation_and_ground_state": ["The learned potential PET-MAD, first guess at the structure, which DFT may not use (11 atoms): 14 s on 4 vCPUs (Intel Xeon).", "r²SCAN single point, 2 runs (11 atoms): 16 s (200 k-points, light settings) and 20 s (72 k-points, spin-polarised) on 4 vCPUs (AMD EPYC).", "r²SCAN single point, 10 runs (11 atoms): from 9 s to 19 s (both of those: 200 k-points, spin-polarised, light settings) on 16 vCPUs (AMD EPYC), summing to 2.0 min.", "r²SCAN relaxation (11 atoms, 225 k-points, 5 steps): 13 s on 16 vCPUs (AMD EPYC).", "r²SCAN single point with band energies (11 atoms, 240 k-points, bands at 348 k-points): 18 s on 16 vCPUs (AMD EPYC).", "Together these used 44 vCPU-minutes."]}}